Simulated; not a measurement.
{"formula": "BiAlO3", "space_group": "R3c", "property": "Seebeck coefficient against doping and temperature", "of": {"carriers": "electrons"}, "method": {"name": "Boltzmann equation at a constant relaxation time, on HSE06's bands with spin–orbit coupling, as our own script fitted them to its levels and r²SCAN's", "program": "The DFT code and BoltzTraP2 26.3.1"}, "notes": ["BoltzTraP2 interpolated the bands from 312 k-points that symmetry leaves distinct, and misses further points near the edges by about 1 meV.", "Each mass is that of one parabolic band with as many electrons and the same conductivity or Seebeck coefficient.", "The values without an axis are for grains of all orientations side by side.", "While one sign of carrier conducts, the coefficient depends on how the relaxation time changes with energy, and not on its length. The second set of values has scattering in proportion to the density of states, which in doped crystals missed measurements by more, nearly always falling short, and sometimes had the wrong sign.", "The highest power factor is sought among the dopings of 10¹⁷ to 10²¹ per cm³ that give the coefficient the carriers' own sign, and leave the Fermi level within 0.5 eV of the gap.", "Doping only moves the Fermi level in the static crystal's bands, which is crude at 10²¹ per cm³. Phonon drag and polarons are left out, and whether the crystal can be so doped or so heated isn't calculated.", "The remaining notes are on the crystal's structure and ground state.", "The measured crystal that matches it was made under high pressure, and may be only metastable at normal pressure.", "A real form can lie above another if it is made at high pressure or temperature. DFT can also misrank two forms, as r²SCAN puts rutile above anatase, and hcp Co above bcc.", "With spin–orbit coupling a gap in r²SCAN is usually too narrow, so it needn't be nearer the real one than the gap without."], "caution": "Some of these results are doubtful; see the notes after them.", "values": {"net_doping_per_cm3": [1e+18, 1e+19, 1e+20, 1e+21], "seebeck_coefficient_microvolt_per_K": {"300 K": [-490, -293, -117, -29], "600 K": [-576, -379, -190, -58], "900 K": [-629, -432, -239, -85]}, "seebeck_coefficient_with_scattering_by_density_of_states_microvolt_per_K": {"300 K": [-449, -254, -83, -9], "600 K": [-529, -331, -145, -21], "900 K": [-576, -378, -186, -34]}, "seebeck_coefficient_by_axis_microvolt_per_K": {"a": {"300 K": [-488, -291, -117, -29], "600 K": [-576, -378, -190, -59], "900 K": [-630, -432, -239, -87]}, "c": {"300 K": [-494, -297, -118, -28], "600 K": [-578, -380, -190, -56], "900 K": [-629, -431, -238, -81]}}, "conductivity_over_relaxation_time_1e18_per_ohm_m_s": {"300 K": [0.058, 0.59, 5.9, 49], "600 K": [0.058, 0.58, 5.7, 48], "900 K": [0.055, 0.55, 5.4, 46]}, "conductivity_over_relaxation_time_by_axis_1e18_per_ohm_m_s": {"a": {"300 K": [0.06, 0.6, 6.0, 50], "600 K": [0.059, 0.59, 5.8, 49], "900 K": [0.056, 0.56, 5.5, 47]}, "c": {"300 K": [0.055, 0.56, 5.7, 47], "600 K": [0.056, 0.56, 5.5, 46], "900 K": [0.053, 0.53, 5.3, 44]}}, "fermi_level_above_the_conduction_band_bottom_eV": {"300 K": [-0.08, -0.02, 0.07, 0.35], "600 K": [-0.22, -0.1, 0.04, 0.34], "900 K": [-0.38, -0.2, 0.0, 0.32]}, "conductivity_mass_in_electron_masses": {"300 K": [0.48, 0.48, 0.48, 0.58], "600 K": [0.49, 0.49, 0.49, 0.59], "900 K": [0.51, 0.51, 0.52, 0.61]}, "seebeck_mass_in_electron_masses": {"300 K": [0.97, 0.96, 0.94, 0.97], "600 K": [0.95, 0.95, 0.95, 0.99], "900 K": [0.96, 0.96, 0.96, 1.0]}, "highest_power_factor_over_relaxation_time_1e10_W_per_m_K2_s": {"300 K": 8.1, "600 K": 22, "900 K": 39}, "doping_at_that_power_factor_per_cm3": {"300 K": 8e+19, "600 K": 2e+20, "900 K": 4e+20}, "seebeck_coefficient_at_that_power_factor_microvolt_per_K": {"300 K": -134, "600 K": -138, "900 K": -142}, "gap_of_these_bands_eV": 3.69}, "structure": {"cell": {"a": 5.373, "c": 13.358}, "sites": [["Bi", "6a", 0, 0, 0], ["Al", "6a", 0, 0, 0.2241], ["O", "18b", 0.1352, 0.3445, 0.295]], "relaxed_in": "r²SCAN", "starting_structure": "a measured one from the Crystallography Open Database"}, "ground_state": {"method": "r²SCAN", "program": "dft", "energy_above_hull_meV_per_atom": 53, "magnetic_order": "none"}, "notes_on_the_results": {"notes": ["The bands are r²SCAN's, corrected by a fit to HSE06's own levels at 47 k-points. Near the edges the fit misses a point that is left out of it by about 4 meV, on average.", "The bands have a gap of 3.69 eV, against a gap of 3.03 eV in r²SCAN with spin–orbit coupling.", "Within 0.3 eV of their bottom, the conduction bands have minima at the zone-boundary point k = (0, 0.5, 1) (3 valleys). Here k is in the reciprocal axes of the conventional cell. Valleys with a barrier of under 15 meV between them count as one.", "The remaining notes are on the crystal's structure and ground state.", "Another structure of this formula, one built by analogy with a form of BiGaO₃, in space group Pcca, lies 7 meV per atom below the crystal.", "Without spin–orbit coupling, a wide gap in r²SCAN of an oxide of Bi is typically within about 10% of the measured edge of absorption."], "on_the_method": {"known_error": "In our only tests with gaps over 1 eV in r²SCAN, on three oxides and TiCoSb, whose gaps reach 2.2 eV, it fell short of all 14 measured coefficients, typically by a third."}}, "run_times": {"this_property": ["r²SCAN+SOC single point with band energies, 3 runs (10 atoms, 108 k-points): from 10 s (bands at 44 k-points) to 24 s (bands at 193 k-points) on 16 vCPUs (AMD EPYC), summing to 47 s.", "r²SCAN+SOC single point with band energies, 3 runs (10 atoms, 108 k-points): from 7 s (bands at 10 k-points) to 21 s (bands at 13 k-points) on 4 vCPUs (AMD EPYC), summing to 44 s.", "Gaussian-process model of a hybrid's correction to the bands, 3 runs: 2 to 3 s each on 4 vCPUs (AMD EPYC), summing to 8 s.", "HSE06+SOC single point with band energies, 2 runs (10 atoms, 4×4×4 k-mesh, light settings): 88 s (bands at 15 k-points) and 1.8 min (bands at 19 k-points) on 16 vCPUs (AMD EPYC).", "BoltzTraP2, band interpolation and Boltzmann transport (10 atoms, 12 bands, 312 irreducible k-points): 13 s on 4 vCPUs (AMD EPYC).", "BoltzTraP2, band interpolation and search for valleys (10 atoms, 12 bands, 312 irreducible k-points): 5 s on 4 vCPUs (AMD EPYC).", "Together these used 69 vCPU-minutes."]}}